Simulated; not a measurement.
{"formula": "Ca3Pu2TaN6", "space_group": "C2/m", "property": "plasma frequency and Fermi velocity", "method": {"name": "r²SCAN", "program": "The DFT code and BoltzTraP2 26.3.1", "known_error": "In our tests on 28 metals, its plasma frequencies missed the measured ones by 13% in the median and were mostly too high, most of all in the magnets Fe and FeSn, at 1.7 and 2.6 times the measured."}, "notes": ["BoltzTraP2 interpolated the bands from 950 irreducible k-points. The sums over the Fermi surface are at 300 K, without spin–orbit coupling. The plasma frequency is Drude's, unscreened. All electrons are taken to have one mean free path λ, which isn't calculated. Correlations that make electrons heavier are left out.", "In reality an actinide's 5f bands are much changed by spin–orbit coupling and by correlation, which are left out, so these figures are only a rough guide wherever those bands reach the Fermi level.", "These are the figures of the magnetic order that is given, and can change much with that order.", "The remaining notes are on the crystal's structure and ground state.", "A partly filled 5f shell has several states in r²SCAN, and a calculation can end in one that is up to 0.1 eV per atom above the lowest, with another gap and another ranking of the magnetic orders. In our tests, r²SCAN's volumes for metals with moments on plutonium ran from 6% too small to 10% too large.", "The ground state's moments on plutonium are the spins alone, without the orbital moments that spin–orbit coupling brings. The real moments on plutonium, and their order, may be quite different, and in many such metals they vanish.", "DFT can miss strong correlation in the 5f bands of plutonium, so the real states at the Fermi level may be quite different.", "r²SCAN can give a metal moments that are too large, or that the real one lacks, and can choose the wrong order."], "structure": {"cell": {"a": 5.912, "b": 10.2, "c": 5.93, "beta": 109.05}, "sites": [["Ca", "2a", 0, 0, 0], ["Ca", "4g", 0, 0.3373, 0], ["Pu", "4h", 0, 0.166, 0.5], ["Ta", "2d", 0, 0.5, 0.5], ["N", "4i", 0.2686, 0, 0.717], ["N", "8j", 0.2261, 0.346, 0.7146]], "relaxed_in": "r²SCAN", "starting_structure": "a calculated one from the Alexandria database"}, "values": {"plasma_frequency_eV": 1.31, "rms_fermi_velocity_1e5_m_per_s": 1.55, "resistivity_times_mean_free_path_1e-16_ohm_m2": 56.8, "lowest_plasma_frequency_eV": 0.89, "highest_plasma_frequency_eV": 1.88, "resistivity_times_mean_free_path_along_best_axis_1e-16_ohm_m2": 29.6, "resistivity_times_mean_free_path_along_worst_axis_1e-16_ohm_m2": 111, "spin_polarisation_of_current_percent": 90}, "ground_state": {"method": "r²SCAN", "program": "dft", "energy_above_hull_meV_per_atom": 19, "magnetic_order": "ferromagnetic"}, "notes_on_the_results": {"notes": ["The plasma frequency is 1.88 eV at 8° from a, 0.91 at 8° from the normal to the ab plane and 0.89 along b, with a root mean square of 1.31.", "The resistivity times λ is 29.6 × 10⁻¹⁶ Ω m² at 8° from the normal to the bc plane, 99.9 along b and 111 at 8° from c, with a harmonic mean of 56.8.", "The mean plasma frequency is 1.28 eV for the majority spin and 0.29 eV for the minority spin, which add in squares. In these sums the two spins have 0.38 and 0.01 states per eV and atom, with root-mean-square velocities of 1.53 and 2.20 × 10⁵ m/s. With one relaxation time, the current's spin polarisation is 90%, in favour of the majority spin."]}, "run_times": {"this_property": ["r²SCAN single point with band energies, 6 runs (12 atoms, 640 k-points, spin-polarised): from 4.9 min to 9.8 min (both of those: bands at 475 k-points) on 16 vCPUs (Intel Xeon), summing to 45 min.", "BoltzTraP2, band interpolation and Boltzmann transport, 3 runs (12 atoms): from 4 s (7 bands, 150 irreducible k-points) to 4 s (8 bands, 950 irreducible k-points) on 4 vCPUs (AMD EPYC), summing to 12 s.", "Together these used 12 vCPU-hours."]}}